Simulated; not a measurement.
{"formula": "MoTe2", "space_group": "Cmce", "property": "electric field gradients and quadrupole couplings", "method": {"name": "r²SCAN+rVV10", "program": "dft", "known_error": "In our tests on 74 crystals, 83 quadrupole couplings of various elements lay typically 10% from the measured ones, and within 25% four times in five, though small ones can be far off."}, "notes": ["The gradients are for atoms at rest. Vzz is the tensor's principal value of largest size. A coupling is the size of eQVzz/h, for the isotope's tabulated quadrupole moment Q (Stone, IAEA, INDC(NDS)-0833, 2021). A site's number counts its element's sites in the structure's order.", "Spin–orbit coupling is left out, which can move the gradients at and beside Te. In our tests it moved some heavy elements' by next to nothing, and Bi's in Bi₂Se₃ by over half.", "The remaining notes are on the crystal's structure and ground state.", "Without spin–orbit coupling, a narrow gap in r²SCAN+rVV10 of a compound of Sb, Te, Hg or Tl can be too wide as well as too narrow."], "values": {"sites": {"Mo": {"Vzz_1e21_V_per_m2": -7.09, "asymmetry": 0.04, "Vzz_axis": "along c", "isotope": "95Mo", "quadrupole_coupling_size_MHz": 3.77, "highest_NQR_line_MHz": 1.13}, "Te1": {"Vzz_1e21_V_per_m2": -19.9, "asymmetry": 0.01}, "Te2": {"Vzz_1e21_V_per_m2": -20.3, "asymmetry": 0.0}}}, "structure": {"cell": {"a": 3.551, "b": 6.132, "c": 28.989}, "sites": [["Mo", "8f", 0, 0.001, 0.125], ["Te", "8f", 0, 0.1674, 0.3132], ["Te", "8f", 0, 0.1673, 0.4368]], "relaxed_in": "r²SCAN+rVV10", "starting_structure": "a calculated one from the Open Quantum Materials Database"}, "ground_state": {"method": "r²SCAN+rVV10", "program": "dft", "energy_above_hull_meV_per_atom": 12, "magnetic_order": "none"}, "notes_on_the_results": {"notes": ["Among the atoms of Mo, Vzz lies along 2 different directions.", "By Löwdin's projections, Mo's d orbitals hold 5.46 electrons, and dxy + dx²−y² − (dxz + dyz)/2 − dz² is −0.01, with z along the axis of Vzz. These counts move charge from anions to cations, so they compare only between sites with like neighbours, and to about 0.03 electron. A positive imbalance makes Vzz more positive, but uneven p orbitals, which aren't counted, often outweigh it.", "The remaining notes are on the crystal's structure and ground state.", "The crystal's relaxation began in space group C222_1 with 12 atoms in the primitive cell, and ended within 0.03 Å of the higher symmetry of space group Cmce.", "The crystal lies 12 meV per atom above another structure of this formula, a measured one (COD 9009147) in space group P6_3/mmc."]}, "run_times": {"this_property": ["r²SCAN+rVV10 single point with electric field gradients (12 atoms, 128 k-points): 38 s on 4 vCPUs (AMD EPYC).", "r²SCAN+rVV10 single point (12 atoms, 128 k-points): 53 s on 4 vCPUs (AMD EPYC).", "Together these used 6.1 vCPU-minutes."]}}